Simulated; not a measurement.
{"formula": "ScZrAsP", "space_group": "P4/mmm", "property": "plasma frequency and Fermi velocity", "method": {"name": "r²SCAN", "program": "The DFT code and BoltzTraP2 26.3.1", "known_error": "In our tests on 28 metals, its plasma frequencies missed the measured ones by 13% in the median and were mostly too high, most of all in the magnets Fe and FeSn, at 1.7 and 2.6 times the measured."}, "notes": ["BoltzTraP2 interpolated the bands from 245 irreducible k-points. The sums over the Fermi surface are at 300 K, without spin–orbit coupling. The plasma frequency is Drude's, unscreened. All electrons are taken to have one mean free path λ, which isn't calculated. Correlations that make electrons heavier are left out."], "values": {"plasma_frequency_eV": 5.12, "rms_fermi_velocity_1e5_m_per_s": 7.54, "resistivity_times_mean_free_path_1e-16_ohm_m2": 14.6, "lowest_plasma_frequency_eV": 5.04, "highest_plasma_frequency_eV": 5.26, "resistivity_times_mean_free_path_along_best_axis_1e-16_ohm_m2": 13.7, "resistivity_times_mean_free_path_along_worst_axis_1e-16_ohm_m2": 15.0}, "structure": {"cell": {"a": 3.794, "c": 5.396}, "sites": [["Sc", "1a", 0, 0, 0], ["Zr", "1d", 0.5, 0.5, 0.5], ["As", "1c", 0.5, 0.5, 0], ["P", "1b", 0, 0, 0.5]], "relaxed_in": "r²SCAN", "starting_structure": "a calculated one from the Alexandria database"}, "ground_state": {"method": "r²SCAN", "program": "dft", "energy_above_hull_meV_per_atom": 39, "magnetic_order": "none"}, "notes_on_the_results": {"notes": ["The plasma frequency is 5.04 eV in the ab plane and 5.26 along c, with a root mean square of 5.12. On their own k-mesh, these sums have 0.34 states per eV and atom at the Fermi level.", "The resistivity times λ is 15.0 × 10⁻¹⁶ Ω m² in the ab plane and 13.7 along c, with a harmonic mean of 14.6."]}, "run_times": {"this_property": ["r²SCAN single point with band energies, 3 runs (4 atoms, 576 k-points): from 8 s (bands at 100 k-points) to 12 s (bands at 320 k-points) on 4 vCPUs (AMD EPYC), summing to 31 s.", "BoltzTraP2, band interpolation and Boltzmann transport, 2 runs (4 atoms, 8 bands): 13 s (100 irreducible k-points) and 13 s (245 irreducible k-points) on 4 vCPUs (Intel Xeon).", "Together these used 3.8 vCPU-minutes."]}}